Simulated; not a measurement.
{"formula": "YNi2B2C", "space_group": "I4/mmm", "property": "surface energy and work function", "of": {"face": "(1 0 1)", "termination": "half a plane of Y, with Ni at 0.83 Å beneath it as cut"}, "method": {"name": "r²SCAN on a slab", "program": "dft", "known_error": "In our r²SCAN tests, work functions were 0.2 eV too low on average and up to 0.7 (37 faces of 16 crystals), and five elements' mean surface energies within 21% of measurement; compounds' are untested."}, "notes": ["The slab has no spin, so any moment that Ni would take up at the face is left out.", "The surface stress is rough: in our test on one face of a metal, it went from 0.8 to 1.9 N/m with the mesh and the thickness.", "The cut leaves half of one plane on each side, and a face that ends in a whole plane can have very different values.", "The slab is bare and stoichiometric. A learned potential (PET-OMat) chose its cut and starting positions, from which r²SCAN relaxed it. A reconstruction may have been missed, and no other thickness was tried."], "values": {"surface_energy_J_per_m2": 2.15, "work_function_eV": 2.52, "tensile_surface_stress_averaged_over_directions_N_per_m": 1.0, "outer_atoms_move_out_from_slab_middle_A": {"Y": -0.21}}, "structure": {"cell": {"a": 3.519, "c": 10.404}, "sites": [["Y", "2a", 0, 0, 0], ["Ni", "4d", 0, 0.5, 0.25], ["B", "4e", 0, 0, 0.3565], ["C", "2b", 0, 0, 0.5]], "relaxed_in": "r²SCAN", "starting_structure": "a calculated one from the Materials Project", "slab": {"atoms": 60, "thickness_A": 16.7, "surface_cell": {"a": 5.77, "b": 7.04, "gamma": 72.2}}}, "ground_state": {"method": "r²SCAN", "program": "dft", "energy_above_hull_meV_per_atom": 0, "magnetic_order": "none"}, "notes_on_the_results": {"notes": ["The cut breaks 20.7 Y–Ni (3.14 Å), 10.3 Ni–B (2.08 Å), 10.3 Ni–Ni (2.49 Å), 10.3 Y–C (2.49 Å) and 10.3 Y–Y (3.52 Å) bonds per nm², besides 20.7 Y–B (2.90 Å) contacts, for the two new faces together.", "Another cut of this face gives 2.39 J/m², as the mean of its two sides."]}, "run_times": {"this_property": ["The learned potential PET-OMat, first guess at the structure, which DFT may not use (6 atoms): 8 s on 4 vCPUs (Intel Xeon).", "The learned potential PET-OMat, screening and relaxations of candidate slabs, 3 runs (at most 112 atoms): from 41 s (1 face) to 3.0 min (12 faces) on 16 vCPUs, summing to 4.9 min.", "r²SCAN relaxation in a fixed cell, 4 runs (cell with vacuum): from 13 s (18 atoms, 121 k-points, 5 steps) to 93 s (30 atoms, 121 k-points, 6 steps) on 16 vCPUs (AMD EPYC), summing to 3.5 min.", "r²SCAN single point, 5 runs: from 17 s (18 atoms, 256 k-points, cell with vacuum) to 1.8 min (30 atoms, 256 k-points, cell with vacuum) on 16 vCPUs (AMD EPYC), summing to 4.8 min.", "r²SCAN single point, 3 runs (6 atoms): from 31 s (3,328 k-points) to 86 s (3,190 k-points) on 4 vCPUs (AMD EPYC), summing to 2.7 min.", "Together these used 3.7 vCPU-hours.", "These runs were for 4 cuts of its faces together."]}}